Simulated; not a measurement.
{"formula": "LiSeF5", "space_group": "Cc", "property": "doping limits", "method": {"name": "r²SCAN supercells of the charged native defects, at one k-point, corrected for their size, and set against HSE06's band edges", "program": "VASP 6.6.1, with our DFT code for the band edges and the permittivity, and pydefect 0.10.1 for the correction", "known_error": "Where two crystals' limits differed by 0.75 eV or more, the one with the lower value had reached the higher measured carrier density in 26 of 26 p-type pairs, mostly against three oxides, and 36 of 47 n-type ones, and in wide gaps the limits can be too hopeful by 0.7 eV or more."}, "notes": ["The limits are from vacancies of Li, Se and F; the vacancy of a whole SeF₅ ion; interstitial Li, Se and F; the antisites F on Li, F on Se, Li on F, Se on F, Se on Li and Li on Se. Of the sites of F, only three were calculated. Net charges are in brackets, with any spin. With its electrons paired, each is taken at its usual charges, or, if it has none, at growing charges of both signs, up to one that is too great for it, and beyond 4 only as far as its ions' full charges lead. Unpaired electrons are tried where one of those states has a level for them. A listed state needn't be the defect's stable one anywhere in the gap, and at a high charge may include carriers that the host traps beside it. No molecular ion was calculated as an interstitial. The supercell has 70 atoms, and its images lie 9.8 Å apart. There, at one mean-value k-point, away from Γ, VASP relaxed 100 defect structures with PBEsol, and then, with r²SCAN, each defect's best at each charge that it held. A relaxation stops, often at its first step in the second functional, once it is predicted to gain under 4 meV more in the first or 8 meV in the second, and that gain is counted. One that runs out of steps may have up to 50 meV left. The size correction (after Kumagai and Oba) uses a static permittivity of 3.4 to 6.6 by axis.", "A limit is the Fermi level at which the first of these native defects costs nothing, and says nothing of whether a dopant dissolves or is shallow. The growth may be as rich in F as the element is at 0 K, and isn't limited by the hot gas.", "The remaining notes are on the crystal's structure and ground state.", "The gap of a halide in r²SCAN is typically 25 to 35% too narrow, by our tests."], "caution": "The crystal's structure or ground state is in some doubt; see the notes after the results.", "values": {"host_band_gap_eV": 7.16, "p_type_limit_above_valence_band_eV": null, "n_type_limit_below_conduction_band_eV": null, "growth_for_these_limits": "the best for each doping", "are_only_lower_bounds": true}, "structure": {"cell": {"a": 8.837, "b": 6.774, "c": 7.077, "beta": 112.14}, "sites": [["Li", "4a", 0, 0.156, 0], ["Se", "4a", 0.224, 0.2759, 0.724], ["F", "4a", 0.0928, 0.3332, 0.8723], ["F", "4a", 0.1459, 0.0149, 0.6926], ["F", "4a", 0.3274, 0.4807, 0.3039], ["F", "4a", 0.3883, 0.2027, 0.6329], ["F", "4a", 0.3586, 0.1935, 0.9544]], "relaxed_in": "r²SCAN", "starting_structure": "a calculated one from the Alexandria database"}, "ground_state": {"method": "r²SCAN", "program": "our DFT code", "energy_above_hull_meV_per_atom": 14, "magnetic_order": "none"}, "notes_on_the_results": {"notes": ["Aligned by the mean electrostatic potential, HSE06's valence-band top lies 0.70 eV below r²SCAN's, and its conduction-band bottom 0.48 eV above r²SCAN's, whose gap is 5.97 eV with the supercell's settings. HSE06 can make a gap this wide too narrow, and both limits too hopeful. In our tests the limits were up to 0.7 eV too hopeful in main-group oxides and nitrides, and the gaps fell shortest in salts, while those of titanates and a tantalate were about right. The chemical potentials are bounded by the crystal's competing phases, calculated in our DFT code with r²SCAN at 0 K. Any lower form of its own formula is ignored. These energies put the crystal 14 meV per atom above its competing phases of other formulas, which is within the functional's error, so it is taken as level with them, which narrows the chemical potentials' range or fixes them.", "p-type limit: not settled, since a calculation gave no energy for interstitial Se (6+) and the whole cell rearranged around one form of Li on F (2+), which might pin first. The structures that did settle put it at 1.91 eV or more, counted from the valence-band top into the gap. With the Fermi level at that value, interstitial Li (+) costs nothing. This is with chemical potentials, counted from the elements at 0 K, of −4.69 eV for Li, −2.39 eV for Se and −1.66 eV for F, in equilibrium with solid LiF from the Materials Project, solid SeF₄ from the Materials Project and solid SeF₆ (structure by analogy). The limit depends on how stable solid SeF₆ really is, for which only a predicted structure was used.", "In that growth, with the Fermi level at the valence-band top, the formation energies, in the order in which the donors would pin it, are −1.91 eV for interstitial Li (+), −1.63 eV for the F vacancy (+), −3.04 eV for Li on F (2+), 0.25 eV for Li on F (+, spin 1/2), 1.98 eV for interstitial F (+), 2.17 eV for Se on F (+) and 4.05 eV for F on Li (+, spin 1/2). For the SeF₅ vacancy (+), interstitial Se (4+), Se on F (3+), Se on F (5+), Se on F (2+), Se on Li (5+) and Se on Li (3+) there is only a rough estimate from PBEsol, by which each would pin the Fermi level later. Interstitial Li (+) has 4 F at 1.90 to 2.00 Å.", "n-type limit: not settled, since the whole cell rearranged around F on Li (2−), which might pin first. The structures that did settle put it at 3.31 eV or more, counted from the conduction-band bottom into the gap. With the Fermi level at that value, the Li vacancy (−) costs nothing. This is with chemical potentials, counted from the elements at 0 K, of −4.09 eV for Li, 0.00 eV for Se and −2.25 eV for F, in equilibrium with elemental Se, solid LiF from the Materials Project and solid SeF₄ from the Materials Project.", "In that growth, with the Fermi level at the conduction-band bottom, the formation energies, in the order in which the acceptors would pin it, are −3.31 eV for the Li vacancy (−), −2.44 eV for interstitial F (−), −1.50 eV for the F vacancy (−) and −1.34 eV for Se on F (−). For the Se vacancy (4−), a lower form of interstitial F (−), F on Se (−), F on Se (3−), F on Se (5−), Li on F (2−), Li on F (4−), Li on Se (3−), Se on F (3−) and Se on F (2−) there is only a rough estimate from PBEsol, by which each would pin the Fermi level later. Around the Li vacancy (−), its 4 nearest F (at first 1.87 Å away) move about 0.1 Å outwards.", "F on Li (2+), F on Se (+), Li on F (4+) and Li on F (3+) are left out, since each doesn't hold that charge here, and takes electrons from the valence band or from distant atoms. F on Li (4−) is left out, since it gave no energy, so a limit may in truth lie deeper in the gap. Whether a defect holds a charge was tested only in PBEsol or r²SCAN, so a state that is left out might be held with the Fermi level between r²SCAN's band edge and HSE06's. One of the runs for each of F on Se (+), F on Se (−), F on Se (3−) and Li on F (2−) gave no usable energy, so a cheaper form may have been missed. A hole or an electron in a wide orbital that is made of a band's own states is taken to move with that band's edge from r²SCAN to HSE06. The formation energies above include that change, which is 0.70 eV for F on Li (+, spin 1/2).", "The remaining notes are on the crystal's structure and ground state.", "The crystal's relaxation moved far from the starting structure."]}, "run_times": {"this_property": ["Our DFT code, r²SCAN single point (14 atoms, 48 k-points): 17 s on 4 vCPUs (Intel Xeon).", "Our DFT code, HSE06 single point with band energies (14 atoms, 30 k-points, bands at 4 k-points): 98 s on 16 vCPUs (Intel Xeon).", "Our DFT code, r²SCAN single point with band energies (14 atoms, 128 k-points, bands at 4 k-points): 28 s on 4 vCPUs (Intel Xeon).", "Our DFT code, r²SCAN DFPT Γ-point phonons, permittivity and Born charges with their ground state (14 atoms, 48 k-points, further k-points of its own for the field's response): 36 s on 16 vCPUs (Intel Xeon).", "pydefect, finite-size charge corrections, 104 runs: 1 to 4 s each on 4 vCPUs (AMD EPYC), summing to 4.0 min.", "Our DFT code, r²SCAN DFPT permittivity and Born charges with their ground state (14 atoms, 48 k-points, further k-points of its own for the field's response): 8 s on 16 vCPUs (Intel Xeon).", "Our DFT code, RPA@r²SCAN dielectric matrix at one q-point with its ground state (14 atoms, 4 k-points, 818 empty bands, 150 eV screening cutoff): 17 s on 16 vCPUs (Intel Xeon).", "Our DFT code, DD-RSH-CAM single point (14 atoms, 30 k-points): 48 s on 16 vCPUs (Intel Xeon).", "Our DFT code, DD-RSH-CAM's screened stand-in single point with band energies (14 atoms, 30 k-points, bands at 4 k-points): 50 s on 16 vCPUs (Intel Xeon).", "Its runs, timed or not, include those on the perfect crystal, and any on an element, but not those behind its hull of competing phases."]}}